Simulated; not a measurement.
{"formula": "KLiO", "space_group": "Cmce", "property": "lattice thermal conductivity", "of": {"temperature_K": 600}, "method": {"name": "the phonons' Boltzmann equation with three-phonon, four-phonon and isotope scattering, and wave-like tunnelling between branches, on forces from r²SCAN", "program": "The DFT code, phono3py 4.13 and FourPhonon 1.3, with our own scripts for the force constants", "known_error": "In our tests near 300 K, some in PBEsol, crystals that were too anharmonic for this method or had imaginary modes came out at 0.3 to 4 times the measured value."}, "notes": ["The crystal is taken as perfectly ordered, and any mixing of its elements on one kind of site, as in a solid solution, would usually lower the conductivity, and greatly if their masses differ widely.", "Wavevectors q are in the reciprocal axes of the conventional cell.", "The remaining notes are on the crystal's structure and ground state.", "The gap in r²SCAN is typically 20 to 30% too narrow, by our tests."], "caution": "Some of these results are doubtful; see the notes after them.", "structure": {"cell": {"a": 8.586, "b": 6.357, "c": 6.392}, "sites": [["K", "8d", 0.1771, 0, 0], ["Li", "8f", 0, 0.1249, 0.3739], ["O", "8f", 0, 0.1699, 0.6668]], "relaxed_in": "r²SCAN", "starting_structure": "a calculated one from the Materials Project"}, "values": {"conductivity_W_per_m_K": null}, "ground_state": {"method": "r²SCAN", "program": "dft", "energy_above_hull_meV_per_atom": 8, "magnetic_order": "none"}, "notes_on_the_results": {"notes": ["The conductivity isn't settled, since at 600 K the calculated widths of its phonons are on average 22.4% of their frequencies, counting none as over 100%, and we trust this perturbation theory only up to 8%. Without four-phonon scattering, whose calculated rates are unsure once they are so high, the mean width would be 11.5%. The fitted force constants give no imaginary phonon.", "The solution itself came to 1.06 W/(m K), as a mean over directions. That and the figures below may be far off, and count as no values. In our tests, crystals that were too anharmonic mostly came out at 0.4 to 0.9 times their measured conductivities, but CuI at 4 times. The force constants were fitted to the forces in 118 randomly displaced supercells, with Born charges found by perturbation theory with r²SCAN.", "By direction, the solution came to 0.58 W/(m K) along a, 1.30 along b and 1.31 along c.", "The heat capacity is 2.68 MJ/(m³ K). In displacements as large as classical thermal motion's, the cubic forces are 29% of the harmonic ones. The strongest bonds set that figure, which says little of a loosely held atom. Over all the modes, most of which carry little heat, the phonons' widths are on average 22.4% of their frequencies, and would be 11.5% without four-phonon scattering. Four-phonon collisions make 38% of the scattering of those that carry the heat.", "Half of the heat is carried by phonons below 291 cm⁻¹, and nine tenths below 465, in a spectrum that reaches 701 and whose widest gap runs from 511 to 547. Half is carried by free paths of over 0.68 nm, in modes that hold 6.5% of the heat capacity. Half is carried by phonons that are faster than 3.2 km/s, and half by those that live longer than 0.23 ps. These medians follow whichever modes still carry the heat, so more scattering can raise them. Those figures are of the mean over directions. In the worst one, half of the heat is carried by modes that hold 2.0% of the heat capacity, and the carriers' velocities have a median component that way of 2.0 km/s, and their lifetimes a median of 0.22 ps. In the best, those are 3.3%, 3.0 km/s and 0.24 ps.", "By frequency, in steps of 100 cm⁻¹ from zero, the shares of the heat are 29, 10, 12, 31, 12 and 2%, with 3% above 600. By branch, counted from the lowest at each wavevector, the first 6 carry 9, 6, 5, 8, 2 and 1%, and the other 30 together 71%.", "These are the 8 modes with the largest shares of the heat on this mesh of 630 wavevectors, each with its number of equivalent wavevectors, its frequency, speed and lifetime, and their joint share: branch 4 at q = (0, 1/9, 0), ×2, 41 cm⁻¹, 6.9 km/s, 1.6 ps, 1.5%; branch 4 at q = (0, 0, 1/7), ×2, 51 cm⁻¹, 6.6 km/s, 0.91 ps, 1.1%; branch 4 at q = (1/5, 1/9, 1/7), ×8, 66 cm⁻¹, 5.4 km/s, 0.36 ps, 0.9%; branch 4 at q = (0, 1/9, 1/7), ×4, 66 cm⁻¹, 6.3 km/s, 0.47 ps, 0.8%; branch 4 at q = (1/5, 0, 1/7), ×4, 53 cm⁻¹, 5.7 km/s, 0.50 ps, 0.8%; branch 20 at q = (3/5, 1/9, 1/7), ×8, 329 cm⁻¹, 5.4 km/s, 0.34 ps, 0.6%; branch 20 at q = (4/5, 2/9, 1/7), ×8, 306 cm⁻¹, 5.2 km/s, 0.36 ps, 0.6%; branch 20 at q = (3/5, 2/9, 1/7), ×8, 306 cm⁻¹, 5.2 km/s, 0.35 ps, 0.6%. The modes nearest Γ also stand for the longer waves that the mesh misses, so their shares, and those of the lowest frequencies, depend on the mesh. The four-phonon rates are sampled at random, so the lifetime and share of a mode that is scattered mostly that way can be far off.", "It would be 39% higher without four-phonon scattering, 1% higher with one isotope of each element, and the same by relaxation times, which treat every collision as resisting the flow. Tunnelling between modes gives 50% of it, or 0.53 W/(m K), which is left out of the shares of the heat above. In grains of 100 nm, whose walls scatter every phonon, it is 1.06 W/(m K), or 100% as much. That includes 0.53 W/(m K) of tunnelling, which was calculated again with the walls' scattering added to the modes' widths. Of the heat in those grains, tunnelling aside, half is carried below 294 cm⁻¹ and nine tenths below 465, and the lowest three branches carry 19%. With tunnelling, the conductivity within such a grain is 0.57 W/(m K) along a, 1.29 along b and 1.30 along c. Tunnelling isn't calculated again for the mean values without four-phonon scattering and with one isotope of each element, but is held at 0.53 W/(m K).", "By the fitted force constants, the lowest optical mode at Γ is 24 cm⁻¹, with 48% of its kinetic energy on K and 48% on O; and the lowest mode of the waves that double the cell, at the zone-boundary point q = (1, 0, 0), is 22 cm⁻¹, with 60% of its kinetic energy on O and 37% on K. Under 40 cm⁻¹ the fit can be off by tens of cm⁻¹, and can hide a weak instability. A mode can be low because its atoms are heavy, so these shares needn't show which atom is held most loosely.", "At 600 K its phonons are strongly damped. Heat then also shifts their frequencies, which is left out, and can change the value by a third or more.", "A separate calculation of its harmonic spectrum, by frozen waves, found no imaginary mode at its own wavevectors."]}, "run_times": {"this_property": ["Drawing of randomly displaced supercells: 3 s on 4 vCPUs (Intel Xeon).", "r²SCAN single point, 94 runs: from 8 s (36 atoms, 4 k-points) to 23 s (48 atoms, 2×2×2 k-mesh) on 4 vCPUs (AMD EPYC), summing to 23 min.", "r²SCAN single point, 28 runs: from 5 s (60 atoms, 6 k-points) to 14 s (60 atoms, 2×2×2 k-mesh) on 16 vCPUs, summing to 3.5 min.", "r²SCAN DFPT permittivity and Born charges with their ground state (12 atoms, 60 k-points, further k-points of its own for the field's response): 10 s on 16 vCPUs (AMD EPYC).", "phono3py and FourPhonon, phonon Boltzmann transport with three-phonon scattering and randomly sampled four-phonon processes, after a fit of force constants to given forces (12 atoms, 630 three-phonon q-points): 3.0 min on 16 vCPUs (Intel Xeon).", "Together these used 3.3 vCPU-hours."]}}